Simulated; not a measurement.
{"material": "amorphous SiO₂/largely crystalline HfO₂ with an oxide layer of 50% V and 50% Y, at 3.6×10¹⁴ cations/cm²", "family": "thinner and thicker dipole layers between amorphous silica and largely crystalline hafnia", "design": {"dopant": "V", "codopant": "Y", "share": 50, "cations": 4}, "added_cations_1e14_per_cm2": {"V": 1.81, "Y": 1.81}, "method": "Learned potentials made this structure. NEP89 quenched the two films, and PET-MAD relaxed them, and then, with every mass set to 25 u, melted the middle of the stack at 5000 K, held it at 3200 K for 4.5 ps, cooled it to 1400 K in 9 ps and then to 100 K, and relaxed it. r²SCAN at 500 eV (PAW, Γ point, dipole correction) then relaxed it for up to 12 steps, towards 0.12 eV/Å. Atoms tagged 0 stayed where the potentials put them, and those tagged 2 moved as one body. The undoped stacks' and crystalline oxides' values were calculated beforehand in the DFT code, with the same PAW files. A threshold shift is the vacuum step of a blank, which is the same stack with a layer of HfO₂, less this stack's. The blank's layer has as many cations as this one. What HSE06 adds to the blank is taken from a blank with eight. No cell was tested for whether bonds still join the silica to the hafnia.", "check_against_measurements": "At this dose the method failed its check. With La, Al and Y, mean shifts from the blank were 0.165 V off, where predicting no shift gives 0.166, though the three came out in the measured order. From the stack with no layer, which wasn't the check's zero, they were 0.05 V off. The measured values were interpolated or scaled from other doses, and the other elements and quantities are unchecked at this one. No measured shift was compared for V. Measured with Y alone, in other stacks: −0.14 V for 0.1 nm of its oxide, and −0.22 V for 0.7 nm (Zheng et al., IEEE Transactions on Electron Devices, 2022).", "limits": "There is no silicon channel, gate metal or fixed charge, and the layer was put at the interface by hand. The potentials have no explicit long-range electrostatics. PET-MAD's energies favour large dipoles more than r²SCAN's do, so it probably exaggerates differences between layers. The slab's free faces can set its gap. The melt's height is fixed by an assumed volume for each oxide, which the added thickness mostly repeats.", "note": "This is one small glass. Its step scatters from glass to glass by 0.6 to 1.2 V, depending on the layer, so only the mean of many is a prediction. A state's shares are as the DFT code divides it among the atoms, and another division would give other shares.", "zero_of_the_shifts": "The blank only adds HfO₂ to HfO₂, which should shift nothing, yet its vacuum step lies 0.21 ± 0.05 V from that of the stack with no layer, for an unknown cause. So the zero of these shifts is unsure by about that much, and those from the blank were mostly more negative than the measured ones. This layer's mean shift is negative from the blank and positive from the stack with no layer, so the calculation doesn't show which way it moves a threshold.", "threshold_shift_of_all_cells_V": {"mean": -0.202, "standard_error": 0.075, "cells": 128, "mean_from_the_stack_with_no_layer": 0.011}, "r2SCAN": {"vacuum_step_hafnia_less_silica_eV": -0.774, "slab_gap_eV": 2.312, "highest_filled_state_shares": {"O": 0.95, "Si": 0.0, "Hf": 0.04, "Y": 0.0, "V": 0.0}, "lowest_empty_state_shares": {"O": 0.26, "Si": 0.0, "Hf": 0.03, "Y": 0.02, "V": 0.7}, "threshold_shift_V": -0.033, "largest_force_left_eV_per_angstrom": 0.188, "dopants": {"V": {"effective_coordination_number": 4.16, "oxygen_bond_angstrom": 1.738, "share_of_its_oxygens_on_Si": 0.22, "share_of_its_oxygens_on_Hf": 0.67}, "Y": {"effective_coordination_number": 4.05, "oxygen_bond_angstrom": 2.175, "share_of_its_oxygens_on_Si": 0.38, "share_of_its_oxygens_on_Hf": 0.5}}, "Si_O_Si_bridges": 44, "oxygens_on_one_Si": 8, "O_O_bonds": 0}, "HSE06_on_that_structure": {"vacuum_step_hafnia_less_silica_eV": -0.876, "slab_gap_eV": 3.542}, "structure_from_the_learned_potentials": {"cell_angstrom": [10.5, 10.5, 28.0], "elements": "O Si Si O O Si Si O O Si O O Si O O O O O Si O O O O O O O O O Si O O Si O O O Si Si O O O Si O O O Si O O Si O O Si Si Si O Si O O O O Si O O Si Si Si O Si Si O O O O Hf Hf O Hf Hf O O O Hf Hf O O O O O O O O O O Hf O O O Hf Hf Hf O O O O O O Hf O Hf O O O O O O O O O Hf Hf Hf O O O Hf O O O Hf O O Hf Hf Hf O O Hf O O Hf O O Hf O Hf O Y O O Y O O V O V O O", "tags": "100010111110100100110000101010101110111100001000010111000110101000100110121112112212122212122221121221112221121211222221211111121211212222111122111111111111", "positions_angstrom": [[10.496, 10.369, 10.142], [2.773, 7.508, 6.043], [5.548, 6.995, 6.847], [3.584, 1.217, 7.788], [3.603, 9.327, 12.134], [3.217, 6.475, 8.553], [0.072, 4.685, 10.439], [2.853, 1.566, 10.262], [4.426, 9.98, 9.74], [4.909, 9.308, 11.152], [8.321, 2.454, 9.215], [2.497, 7.604, 7.642], [3.667, 8.825, 13.701], [8.548, 8.969, 5.885], [0.393, 4.509, 6.622], [0.823, 8.411, 11.835], [6.854, 7.806, 7.359], [10.115, 5.268, 8.985], [4.037, 0.992, 9.315], [5.666, 7.919, 11.14], [9.142, 8.653, 8.455], [6.147, 5.694, 6.085], [2.276, 0.732, 5.656], [8.913, 0.657, 7.422], [1.325, 3.66, 10.509], [10.33, 0.14, 5.278], [0.341, 0.212, 12.844], [8.212, 4.478, 7.329], [10.396, 9.752, 11.666], [4.796, 1.503, 5.506], [9.28, 3.967, 11.137], [2.027, 4.667, 6.575], [2.788, 6.794, 10.131], [8.7, 9.596, 11.798], [5.346, 1.912, 9.659], [0.05, 9.358, 8.876], [5.392, 3.536, 9.544], [2.661, 9.796, 14.57], [6.135, 10.305, 11.864], [2.204, 6.188, 16.208], [6.69, 4.342, 6.786], [7.545, 0.778, 5.162], [4.416, 7.71, 5.891], [2.776, 3.269, 6.166], [7.575, 0.169, 11.214], [5.593, 3.934, 7.928], [2.401, 5.958, 5.607], [9.656, 5.201, 7.437], [9.346, 6.672, 6.826], [7.899, 1.727, 11.7], [8.824, 0.057, 5.89], [2.761, 3.038, 10.939], [1.309, 7.303, 10.696], [0.748, 8.009, 9.393], [1.202, 10.078, 5.983], [2.55, 5.073, 8.063], [4.798, 6.534, 8.207], [3.134, 7.235, 13.853], [3.985, 3.965, 10.279], [6.364, 1.635, 5.919], [6.664, 3.941, 10.501], [6.475, 1.238, 7.501], [8.028, 3.067, 10.692], [3.366, 1.736, 6.272], [7.773, 1.135, 8.484], [0.888, 9.844, 7.574], [3.043, 2.732, 14.181], [8.456, 7.984, 7.151], [6.737, 3.186, 5.674], [2.888, 2.793, 12.548], [7.504, 0.033, 9.623], [1.851, 8.677, 5.39], [4.804, 2.807, 18.82], [4.614, 2.252, 22.412], [6.719, 2.065, 18.692], [8.246, 6.85, 18.158], [1.008, 9.348, 18.536], [2.863, 1.104, 22.837], [1.028, 4.112, 17.411], [7.666, 0.113, 16.478], [2.861, 10.17, 21.309], [6.366, 10.168, 21.307], [6.272, 7.26, 18.441], [4.614, 3.505, 20.831], [6.221, 4.644, 19.287], [6.366, 8.795, 22.777], [9.864, 8.794, 22.789], [8.125, 8.757, 20.826], [6.338, 10.011, 19.201], [2.862, 6.356, 22.838], [9.148, 2.356, 17.687], [4.614, 0.781, 21.022], [9.861, 4.914, 21.313], [8.113, 6.033, 21.018], [6.365, 1.103, 22.836], [9.662, 1.363, 15.096], [8.036, 3.713, 18.663], [4.613, 7.503, 22.409], [10.474, 2.979, 16.214], [1.106, 8.757, 20.826], [8.116, 3.507, 20.829], [7.496, 5.09, 17.214], [2.867, 9.706, 19.185], [4.816, 3.878, 17.23], [1.113, 0.784, 21.02], [2.86, 4.916, 21.316], [4.612, 6.03, 21.023], [1.682, 5.789, 18.149], [3.198, 4.817, 19.131], [6.365, 3.545, 22.784], [1.674, 2.133, 14.982], [8.116, 0.784, 21.017], [1.469, 10.5, 16.844], [9.917, 10.398, 19.17], [1.112, 3.506, 20.833], [2.859, 8.796, 22.777], [6.364, 6.355, 22.836], [8.116, 2.251, 22.411], [6.364, 4.917, 21.313], [8.0, 0.353, 18.42], [4.615, 8.755, 20.826], [4.607, 9.638, 16.889], [9.614, 4.368, 15.232], [3.43, 0.552, 16.353], [4.859, 6.174, 15.869], [3.587, 1.562, 18.007], [7.872, 9.309, 14.398], [8.115, 7.503, 22.409], [7.278, 5.98, 13.602], [9.859, 3.543, 22.787], [7.726, 4.922, 15.137], [0.713, 0.128, 14.785], [1.11, 7.504, 22.41], [5.196, 8.777, 14.12], [9.86, 6.351, 22.838], [9.864, 10.165, 21.311], [9.863, 1.1, 22.838], [1.111, 6.031, 21.022], [4.703, 8.8, 18.663], [3.229, 4.324, 14.516], [9.382, 5.245, 19.047], [4.958, 5.702, 17.975], [2.863, 3.546, 22.788], [1.113, 2.25, 22.415], [8.49, 8.826, 17.843], [7.518, 1.177, 14.591], [10.171, 9.07, 15.597], [4.158, 1.747, 14.814], [6.804, 7.902, 12.993], [8.272, 7.148, 16.086], [0.523, 5.999, 11.255], [8.521, 8.891, 15.933], [3.545, 7.148, 18.264], [3.395, 5.982, 15.061], [0.502, 7.46, 18.234], [7.022, 3.153, 14.834]]}, "structure_after_r2SCAN": {"cell_angstrom": [10.5, 10.5, 28.0], "elements": "O Si Si O O Si Si O O Si O O Si O O O O O Si O O O O O O O O O Si O O Si O O O Si Si O O O Si O O O Si O O Si O O Si Si Si O Si O O O O Si O O Si Si Si O Si Si O O O O Hf Hf O Hf Hf O O O Hf Hf O O O O O O O O O O Hf O O O Hf Hf Hf O O O O O O Hf O Hf O O O O O O O O O Hf Hf Hf O O O Hf O O O Hf O O Hf Hf Hf O O Hf O O Hf O O Hf O Hf O Y O O Y O O V O V O O", "tags": "100010111110100100110000101010101110111100001000010111000110101000100110121112112212122212122221121221112221121211222221211111121211212222111122111111111111", "positions_angstrom": [[10.528, 10.414, 10.096], [2.773, 7.508, 6.043], [5.548, 6.995, 6.847], [3.584, 1.217, 7.788], [3.634, 9.487, 12.069], [3.217, 6.475, 8.553], [0.095, 4.748, 10.446], [2.894, 1.676, 10.278], [4.453, 10.042, 9.696], [4.952, 9.404, 11.119], [8.333, 2.468, 9.195], [2.497, 7.604, 7.642], [3.712, 9.152, 13.679], [8.548, 8.969, 5.885], [0.393, 4.509, 6.622], [0.869, 8.508, 11.81], [6.854, 7.806, 7.359], [10.115, 5.268, 8.985], [4.049, 1.056, 9.321], [5.743, 8.039, 11.15], [9.142, 8.653, 8.455], [6.147, 5.694, 6.085], [2.276, 0.732, 5.656], [8.913, 0.657, 7.422], [1.356, 3.744, 10.485], [10.33, 0.14, 5.278], [0.445, 0.401, 12.732], [8.212, 4.478, 7.329], [10.462, 9.858, 11.646], [4.796, 1.503, 5.506], [9.312, 4.011, 11.133], [2.027, 4.667, 6.575], [2.798, 6.823, 10.129], [8.765, 9.72, 11.794], [5.368, 1.966, 9.662], [0.05, 9.358, 8.876], [5.419, 3.584, 9.534], [2.88, 10.344, 14.44], [6.15, 10.432, 11.817], [2.143, 6.572, 16.355], [6.69, 4.342, 6.786], [7.545, 0.778, 5.162], [4.416, 7.71, 5.891], [2.776, 3.269, 6.166], [7.612, 0.265, 11.233], [5.593, 3.934, 7.928], [2.401, 5.958, 5.607], [9.656, 5.201, 7.437], [9.346, 6.672, 6.826], [7.921, 1.837, 11.707], [8.824, 0.057, 5.89], [2.808, 3.174, 10.899], [1.329, 7.357, 10.708], [0.747, 8.012, 9.387], [1.202, 10.078, 5.983], [2.55, 5.073, 8.063], [4.798, 6.534, 8.207], [2.913, 7.714, 13.971], [4.02, 4.072, 10.204], [6.364, 1.635, 5.919], [6.701, 4.004, 10.464], [6.475, 1.238, 7.501], [8.063, 3.137, 10.647], [3.366, 1.736, 6.272], [7.773, 1.135, 8.484], [0.888, 9.844, 7.574], [3.246, 3.233, 14.112], [8.456, 7.984, 7.151], [6.737, 3.186, 5.674], [3.004, 3.109, 12.5], [7.541, 0.07, 9.647], [1.851, 8.677, 5.39], [5.13, 3.435, 18.658], [4.905, 2.951, 22.239], [7.018, 2.751, 18.513], [8.479, 7.567, 18.09], [1.3, 9.862, 18.434], [3.154, 1.802, 22.663], [1.245, 4.39, 17.464], [7.888, 0.784, 16.325], [3.152, 10.868, 21.136], [6.657, 10.867, 21.134], [6.49, 7.914, 18.31], [4.904, 4.204, 20.657], [6.569, 5.348, 19.099], [6.657, 9.494, 22.604], [10.155, 9.493, 22.615], [8.416, 9.456, 20.652], [6.629, 10.739, 19.044], [3.152, 7.055, 22.664], [9.391, 2.881, 17.564], [4.905, 1.479, 20.848], [10.152, 5.613, 21.14], [8.404, 6.732, 20.844], [6.656, 1.802, 22.662], [9.925, 1.887, 14.909], [8.353, 4.328, 18.537], [4.904, 8.201, 22.236], [10.789, 3.417, 16.097], [1.396, 9.455, 20.652], [8.407, 4.206, 20.655], [8.143, 5.739, 17.118], [3.145, 10.479, 19.03], [5.022, 4.635, 17.194], [1.404, 1.482, 20.847], [3.151, 5.615, 21.142], [4.903, 6.729, 20.849], [1.476, 6.133, 18.281], [3.299, 5.606, 19.024], [6.656, 4.243, 22.61], [1.951, 2.551, 14.949], [8.407, 1.482, 20.844], [1.667, 10.955, 16.697], [10.234, 10.98, 18.999], [1.403, 4.204, 20.66], [3.15, 9.494, 22.604], [6.654, 7.054, 22.663], [8.407, 2.949, 22.238], [6.654, 5.616, 21.139], [8.321, 1.011, 18.253], [4.906, 9.454, 20.652], [4.918, 10.312, 16.673], [10.16, 4.91, 15.082], [3.629, 1.136, 16.203], [4.74, 6.806, 15.874], [3.921, 2.226, 17.787], [7.845, 9.964, 14.264], [8.406, 8.201, 22.235], [7.878, 6.471, 13.433], [10.15, 4.241, 22.614], [8.307, 5.543, 15.04], [0.904, 0.554, 14.659], [1.401, 8.202, 22.236], [5.227, 8.926, 14.067], [10.151, 7.05, 22.664], [10.155, 10.863, 21.138], [10.154, 1.798, 22.665], [1.402, 6.73, 20.848], [4.961, 9.566, 18.489], [3.279, 4.824, 14.441], [9.912, 5.783, 19.001], [5.0, 6.459, 17.985], [3.154, 4.244, 22.615], [1.404, 2.948, 22.242], [8.691, 9.496, 17.666], [7.767, 1.842, 14.439], [10.238, 9.573, 15.354], [4.447, 2.332, 14.706], [6.93, 8.25, 12.993], [8.258, 7.834, 15.957], [0.53, 6.063, 11.264], [8.584, 9.542, 15.757], [3.75, 8.014, 18.167], [3.284, 6.463, 15.147], [0.519, 8.035, 18.146], [7.469, 3.827, 14.826]]}, "run_times": ["melt and quench of 2 cells with the learned potential PET-MAD, 64 runs (156 atoms): 1,928 to 7,287 s each on 4 vCPUs (AMD EPYC, Intel Xeon).", "r²SCAN relaxation, 128 runs (156 atoms): 80 to 894 s each on 16 vCPUs (AMD EPYC, Intel Xeon).", "HSE06 single point, 4 runs (156 atoms): 507 to 569 s each on 16 vCPUs (AMD EPYC)."]}